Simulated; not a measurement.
{"formula": "RbYMgBr6", "space_group": "P-31c", "property": "refractive index and optical absorption", "method": {"name": "r²SCAN+rVV10 by independent particles, moved to HSE06's gap, without excitons, local fields, phonons or spin–orbit coupling", "program": "dft", "known_error": "In our tests on 54 crystals with direct gaps over 1.2 eV, it missed the refractive index measured below the gap by 3% on average, while Abbe numbers were about a quarter too high, and absorption near the edge was often only half the measured."}, "notes": ["The onsets rest on HSE06's gap, which is too narrow in such halides, and leave out excitons, which lower a real edge and so take back part of that error. In our tests on five, that gap lay from 1.5 eV under the measured edge of absorption to 0.3 above it.", "The remaining notes are on the crystal's structure and ground state.", "The gap of a halide in r²SCAN+rVV10 is typically 25 to 35% too narrow, by our tests."], "caution": "Some of these results are doubtful; see the notes after them.", "values": {"refractive_index_at_long_wavelengths": 1.73, "electronic_permittivity": 3.0, "refractive_index_at_589_nm": 1.77, "refractive_index_at_589_nm_by_polarisation": {"across c": 1.77, "along c": 1.75}, "birefringence_at_long_wavelengths": 0.017, "birefringence_at_589_nm": 0.02, "abbe_number": 33, "onset_of_direct_absorption_at_1_per_μm_eV": 5.62, "onset_above_band_gap_eV": 0.06, "onset_of_direct_absorption_at_10_per_μm_eV": 5.73, "direct_absorption_at_589_nm_per_μm": 0, "efficiency_of_an_ideal_solar_cell_0.5_μm_thick_by_direct_absorption_percent": 0.0}, "structure": {"cell": {"a": 7.082, "c": 14.676}, "sites": [["Rb", "2b", 0, 0, 0], ["Y", "2c", "1/3", "2/3", 0.25], ["Mg", "2d", "2/3", "1/3", 0.25], ["Br", "12i", 0.0122, 0.3785, 0.6424]], "relaxed_in": "r²SCAN+rVV10", "starting_structure": "a calculated one from the Alexandria database"}, "ground_state": {"method": "r²SCAN+rVV10", "program": "dft", "energy_above_hull_meV_per_atom": 27, "magnetic_order": "none"}, "notes_on_the_results": {"notes": ["Every transition is moved up by 0.74 eV, which makes the least direct gap 5.58 eV, as in HSE06. That is also its band gap, to within 0.02 eV.", "The transition across r²SCAN+rVV10's least direct gap, at Γ, is forbidden or nearly so: its Kane energy 2|p|²/m is under 0.01 eV. The first transition at that point whose mean Kane energy is 1 eV or more lies 0.05 eV higher.", "Some polarisation reaches 1 per μm at 5.62 eV, and at 5.70 eV all of them do, a spread of 0.08 eV. By axis, it is first reached at 5.62 eV across c and 5.70 eV along c.", "Up to 13 eV, the mean ε₂, smoothed by 0.1 eV, has peaks of 3.5 at 6.1 eV, 4.0 at 7.8 eV and 4.6 at 9.5 eV.", "Spin–orbit coupling, which is left out, narrows the least direct gap by 0.17 eV, and may move the onsets by as much."]}, "run_times": {"this_property": ["HSE06 single point with band energies (18 atoms, 12 k-points, bands at 4 k-points): 30 s on 16 vCPUs (Intel Xeon).", "r²SCAN+rVV10 single point with independent-particle optics (18 atoms, 32 k-points, 191 bands, k·p interpolation between the k-points): 2.5 min on 4 vCPUs (Intel Xeon).", "r²SCAN+rVV10 single point with independent-particle optics (18 atoms, 32 k-points, 1 k-point for the optics, 68 empty bands): 52 s on 4 vCPUs (Intel Xeon).", "Together these used 22 vCPU-minutes."]}}